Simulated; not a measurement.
{"material": "amorphous Al₅₆Si₄₄ oxide", "family": "silicate glasses and oxynitrides", "design": {"base": "Si", "second": "Al", "second_percent": 56, "third": null, "third_percent": 0, "fourth": null, "fourth_percent": 0, "nitrogen": 0}, "nominal_atomic_percent": {"Al": 20.59, "O": 63.24, "Si": 16.18}, "method": "The learned potential PET-MAD-S 1.6 cooled 6 melts of about 99 atoms (starting temperature 3700 to 4400 K) at 81 to 97 K/ps, with its pressure corrected to DFT's, to 45% of their starting temperature, and then to 300 K in a few ps. r²SCAN+rVV10 then relaxed each glass's atoms and volume at 0 K. Springs kept the hot anions from pairing. So fast a quench leaves more disorder than a real glass has, and the composition may really crystallise or unmix. VASP then calculated the cells in r²SCAN+rVV10 at one k-point, without spin. A cell counts as relaxed if no force is over 0.15 eV/Å. A learned potential proposes how the ions follow a strain or a field, and directions in which it slides are pinned. That can leave one cell's modulus a fifth too high. The moduli are Voigt's averages, an upper bound. Neighbours are counted within 1.32 times the cation's usual distance to its three nearest anions, and their means are over the cations. The mean bond length averages each kind of bond's median. The formation energy is from the elements' crystals and molecules, whose runs had their own cutoff and k-meshes, with no correction. The electrons' responses are plain r²SCAN's. The spectrum is of independent electrons on a finer mesh, with the empty bands raised by HSE06's shift. Tauc's line is fitted where α is 30,000 to 200,000 per cm, and no gap is given where it ends well below the cells' lowest transitions. The index is at 633 nm, from ε∞ in a finite field, with that spectrum's dispersion.", "check_against_measurements": {"summary": "Against measurements on dense films and bulk glasses of oxides and oxynitrides, this method's mean error, and its root-mean-square error in a change, were: density 1% low and 5% (45 cases); Young's modulus 18% low and 21% (29 cases); index 1% high and 3% (34 cases); dielectric constant κ 3% low and 37% (76 cases); Tauc gap 13% low and 23% (31 cases, and 1 with no value). Over amorphous materials of all sorts, they were 1% high and 2% for 50 bond lengths, and 1% high and 13% for 53 coordination numbers. No formation energy or thermal conductivity was compared.", "properties": {"density": {"bar": "met", "least_change_taken_as_resolved": "12%"}, "Young's modulus": {"bar": "missed, with an error in a change of 21% (23% among films), against a bar of 11% and 64% for predicting no change", "least_change_taken_as_resolved": "26%"}, "refractive index": {"bar": "missed, with an error in a change of 4.1% among films, against a bar of 3.5% and 19% for predicting no change", "least_change_taken_as_resolved": "7%"}, "dielectric constant κ": {"bar": "missed, with an error in a change of 37% (45% among films), against a bar of 15% and 90% for predicting no change", "least_change_taken_as_resolved": "57%"}, "Tauc gap": {"bar": "missed, with an error in a change of 23%, against a bar of 9% and 39% for predicting no change", "least_change_taken_as_resolved": "26%"}, "mean bond length": {"bar": "missed, with an error in a change of 2.7% among films, against a bar of 2% and 22% for predicting no change", "least_change_taken_as_resolved": "4%"}, "mean coordination number": {"bar": "missed, with an error in a change of 13% (15% among films), against a bar of 10% and 69% for predicting no change", "least_change_taken_as_resolved": "17%"}}}, "density_g_per_cm3": {"mean": 2.718, "standard_error": 0.075, "cells": 6}, "youngs_modulus_gpa": {"mean": 108.015, "standard_error": 8.554, "cells": 6}, "refractive_index": {"mean": 1.596, "standard_error": 0.011, "cells": 4}, "static_dielectric_constant": {"mean": 6.47, "standard_error": 0.199, "cells": 4}, "tauc_gap_ev": {"mean": 6.213, "standard_error": 0.093, "cells": 4}, "mean_coordination": {"mean": 4.261, "standard_error": 0.05, "cells": 6}, "mean_bond_length_angstrom": {"mean": 1.725, "standard_error": 0.007, "cells": 6}, "formation_energy_ev_per_atom": {"mean": -3.055, "standard_error": 0.005, "cells": 6}, "reuss_lower_bound_on_youngs_modulus_gpa": 100.609, "neighbours": {"Al": {"O": {"number": 4.434, "median_distance_angstrom": 1.799}}, "O": {"Al": {"number": 1.443, "median_distance_angstrom": 1.799}, "Si": {"number": 1.035, "median_distance_angstrom": 1.623}}, "Si": {"O": {"number": 4.042, "median_distance_angstrom": 1.623}}}, "spectrum": {"note": "Near and below the gap it includes the defect states that so fast a quench leaves.", "photon_energy_ev": [5.2, 5.7, 6.2, 6.7, 7.2, 7.7, 8.2, 8.7, 9.2], "epsilon_2": [0.0, 0.003, 0.018, 0.069, 0.16, 0.277, 0.485, 0.702, 0.88]}, "notes_on_the_results": {"remarks": ["HSE06's highest filled and lowest empty levels at Γ, which may be a defect's, lie 5.82, 5.64, 5.90, 5.81 eV apart in the cells. It puts the six levels on each side of the gap 1.17 eV further apart, on average, than r²SCAN does.", "Tauc's line is fitted to the cells' mean r²SCAN spectrum of independent electrons, raised by that much, where α is 30,000 to 200,000 cm⁻¹. α first reaches 10,000 cm⁻¹ at 6.55 eV and 100,000 cm⁻¹ at 8.10 eV.", "The cells' own indices are 1.591, 1.577, 1.590, 1.626, and those cells' mean density is 2.794 g/cm³."]}, "run_times": ["melt and quench on the learned potential PET-MAD-S 1.6 (with VASP's single points, to correct its pressure), 5 runs (98 atoms): 3,526 to 5,509 s each on 4 vCPUs (AMD EPYC, Intel Xeon).", "r²SCAN+rVV10 relaxation in VASP, 6 runs (98 to 103 atoms): 179 to 412 s each on 16 vCPUs (AMD EPYC, Intel Xeon).", "r²SCAN response to a field in VASP, 4 runs (98 to 103 atoms): 482 to 956 s each on 16 vCPUs (AMD EPYC, Intel Xeon).", "r²SCAN+rVV10 force constants in VASP, 4 runs (98 to 103 atoms): 470 to 578 s each on 16 vCPUs (AMD EPYC).", "r²SCAN+rVV10 elastic constants in VASP, 6 runs (98 to 103 atoms): 525 to 834 s each on 16 vCPUs (AMD EPYC).", "HSE06 levels in VASP, 4 runs (98 to 103 atoms): 80 to 139 s each on 16 vCPUs (AMD EPYC, Intel Xeon).", "r²SCAN optical spectrum in VASP, 4 runs (98 to 103 atoms): 331 to 676 s each on 16 vCPUs (AMD EPYC, Intel Xeon).", "melt and quench on the learned potential PET-MAD-S 1.6 (103 atoms): 5,330 s on 4 vCPUs (AMD EPYC)."]}